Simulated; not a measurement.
{"formula": "AuSbTe", "space_group": "C2/c", "property": "spin–orbit splittings at the band edges", "method": {"name": "r²SCAN with spin–orbit coupling", "program": "dft", "known_error": "In our tests on 11 semiconductors with no atom heavier than tellurium, r²SCAN's split-off energies were typically 5% under the measured ones (in Carrier and Wei, arXiv:cond-mat/0403409), while its gaps are usually too narrow, and its spin splittings have had only one test against measurement (Sakano et al., arXiv:1205.3005)."}, "notes": ["The bands, and so the gap, were made self-consistent with spin–orbit coupling, with no atom moved.", "The crystal has an inversion, which with time reversal keeps every level twofold, so no band's spins are split.", "Coordinates of k are in the reciprocal axes of the conventional cell.", "The remaining notes are on the crystal's structure and ground state.", "The ground state's two gaps alone don't show whether spin–orbit coupling has inverted the bands.", "Without spin–orbit coupling, a narrow gap in r²SCAN+rVV10 of a compound of Sb, Te, Hg or Tl can be too wide as well as too narrow."], "values": {"r²SCAN_gap_without_the_coupling_eV": 0.25, "r²SCAN_gap_with_the_coupling_eV": 0.21, "valence_top_at": "near k = (0.98, 0.26, −0.02)", "conduction_bottom_at": "near k = (0.44, 0.47, −0.41)", "valence_spin_splitting_meV": 0, "valence_spin_splitting_coefficient_α_eV_Å": 0, "conduction_spin_splitting_meV": 0, "conduction_spin_splitting_coefficient_α_eV_Å": 0}, "structure": {"cell": {"a": 12.053, "b": 4.527, "c": 12.442, "beta": 106}, "sites": [["Au", "8f", 0.1282, 0.2249, 0.1273], ["Sb", "8f", 0.0296, 0.2185, 0.9045], ["Te", "8f", 0.1995, 0.1507, 0.3544]], "relaxed_in": "r²SCAN+rVV10", "starting_structure": "a calculated one from the Open Quantum Materials Database"}, "ground_state": {"method": "r²SCAN+rVV10", "program": "dft", "energy_above_hull_meV_per_atom": 0, "magnetic_order": "none"}, "notes_on_the_results": {"notes": ["Without the coupling, neither edge is a threefold level that lies clear of the other bands, so no split-off energy is given."]}, "run_times": {"this_property": ["r²SCAN single point, 2 runs (12 atoms): 7 s (30 k-points) and 19 s (120 k-points) on 4 vCPUs (AMD EPYC).", "r²SCAN single point with band energies, 4 runs (12 atoms, 96 k-points): from 9 s (bands at 26 k-points) to 20 s (bands at 86 k-points) on 16 vCPUs, summing to 60 s.", "r²SCAN single point with band energies, 2 runs (12 atoms, 96 k-points, bands at 15 k-points): 17 to 22 s each on 4 vCPUs (AMD EPYC).", "r²SCAN+SOC single point with band energies (12 atoms, 48 k-points, with a search for the band edges over many further k-points): 45 s on 16 vCPUs (AMD EPYC).", "Together these used 32 vCPU-minutes."]}}